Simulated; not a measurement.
{"formula": "Ca4Zn2Ga", "space_group": "R-3m", "property": "orbital make-up of the electronic states", "method": {"name": "r²SCAN, with Löwdin's projections of the states", "program": "our DFT code", "known_error": "In our tests on 61 crystals, our DFT code and VASP agreed within 0.05 eV on a centre and 1 point on a share nine times in ten, but another choice of orbitals often changes a share by 10 to 60% of itself, and typically moves a centre by 0.1 eV, or by 0.3 for an early metal's d and 0.7 for a metal's p."}, "notes": ["Our DFT code projects the states on free atoms' orbitals, made orthogonal by Löwdin's method, and our own script averages over energy, so counts and shares are approximate.", "A shell's centre is the mean energy of the middle 80% of its filled states, over all its element's atoms, and its marks are the means around their 10% and 90% points. Its count includes its share of the bonds, so a formally empty shell has one too.", "In our tests against measurement (in arXiv:1505.05245 and arXiv:2007.11150), r²SCAN put the d states of Zn and Cd 1.6 to 3.2 eV too high.", "Energies are from the Fermi level, and states are counted down to −17 eV. A shell may have gaps between its marks, so its centre is a mean and needn't be a level. Weight in a distant band can pull a mark far out, and the centre too.", "Densities of states are of both spins, and are converged to about 5%, except beside narrow peaks and in dips. Those at the Fermi level are averaged over about 0.1 eV, so beside a steep edge they take in its tail.", "The rest of the states lies in shells that aren't named, such as most elements' outer s, or in no orbital, as between the atoms. Most metals' empty p shells aren't projected on, so their neighbours' counts and shares take in part of that weight.", "The empty d shell of Ca is projected on for the shares, and not for the counts.", "The d shell of Ca is wide enough to take in part of the neighbours' states, so its weight at the Fermi level can be too high."], "structure": {"cell": {"a": 5.148, "c": 25.396}, "sites": [["Ca", "6c", 0, 0, 0.1245], ["Ca", "6c", 0, 0, 0.3753], ["Zn", "6c", 0, 0, 0.2514], ["Ga", "3a", 0, 0, 0]], "relaxed_in": "r²SCAN", "starting_structure": "a calculated one from the Alexandria database"}, "values": {"filled_shells": {"Zn 3d": {"electrons_per_atom": 10.0, "centre_eV": -7.41, "lower_mark_eV": -7.5, "upper_mark_eV": -7.4}, "Ga 4s": {"electrons_per_atom": 1.7, "centre_eV": -5.82, "lower_mark_eV": -7.1, "upper_mark_eV": -3.1}, "Ga 4p": {"electrons_per_atom": 3.6, "centre_eV": -1.43, "lower_mark_eV": -3.7, "upper_mark_eV": -0.6}}, "states_at_the_fermi_level_per_eV_per_atom": 0.66, "mean_states_per_eV_per_atom_in_ranges_from_the_fermi_level": {"−1.5 to 0 eV": 0.58, "−0.3 to 0 eV": 0.48, "0 to 0.3 eV": 0.87, "0 to 1.5 eV": 0.68}, "shares_at_the_fermi_level_percent": {"Ca 3d": 58, "Ga 4p": 5, "Ga 4s": 1, "the rest": 36}, "states_at_the_fermi_level_per_eV_per_atom_of_its_element": {"Ca 3d": 0.66, "Zn 3d": 0.003, "Ga 4s": 0.056, "Ga 4p": 0.21}}, "ground_state": {"method": "r²SCAN", "program": "our DFT code", "energy_above_hull_meV_per_atom": 78, "magnetic_order": "none"}, "notes_on_the_results": {"notes": ["Within 1.5 eV of the Fermi level the density of states, per eV and atom and averaged over about 0.1 eV, is highest (1.12) at −0.95 eV. It stays above half of that from −1.13 to −0.58 eV. Within 1.5 eV of the Fermi level it is lowest (0.35) at −0.40 eV."]}, "run_times": {"this_property": ["Our DFT code, r²SCAN single point with density of states, 2 runs (7 atoms, 8×8×8 k-mesh, 15×15×15 k-mesh for the density of states): 26 to 42 s each on 16 vCPUs (Intel Xeon).", "Of these, the runs added for the analysis of the shells (methods run: r²SCAN) used 6.9 vCPU-minutes.", "Of these, the runs added for the analysis of the Fermi level (methods run: r²SCAN) used 11 vCPU-minutes.", "A calculation may also rest on runs that weren't added for it."]}}